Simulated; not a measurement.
{"material": "amorphous SiO₂/largely crystalline HfO₂ with an oxide layer of 50% Ge and 50% Sr, at 3.6×10¹⁴ cations/cm²", "family": "thinner and thicker dipole layers between amorphous silica and largely crystalline hafnia", "design": {"dopant": "Sr", "codopant": "Ge", "share": 50, "cations": 4}, "added_cations_1e14_per_cm2": {"Ge": 1.81, "Sr": 1.81}, "method": "Learned potentials made this structure. NEP89 quenched the two films, and PET-MAD relaxed them, and then, with every mass set to 25 u, melted the middle of the stack at 5000 K, held it at 3200 K for 4.5 ps, cooled it to 1400 K in 9 ps and then to 100 K, and relaxed it. r²SCAN at 500 eV (PAW, Γ point, dipole correction) then relaxed it for up to 12 steps, towards 0.12 eV/Å. Atoms tagged 0 stayed where the potentials put them, and those tagged 2 moved as one body. The undoped stacks' and crystalline oxides' values were calculated beforehand in the DFT code, with the same PAW files. A threshold shift is the vacuum step of a blank, which is the same stack with a layer of HfO₂, less this stack's. The blank's layer has as many cations as this one. What HSE06 adds to the blank is taken from a blank with eight. No cell was tested for whether bonds still join the silica to the hafnia.", "check_against_measurements": "At this dose the method failed its check. With La, Al and Y, mean shifts from the blank were 0.165 V off, where predicting no shift gives 0.166, though the three came out in the measured order. From the stack with no layer, which wasn't the check's zero, they were 0.05 V off. The measured values were interpolated or scaled from other doses, and the other elements and quantities are unchecked at this one. No measured shift was compared for Ge. Measured with Sr alone, in other stacks: the most negative of five caps of unknown dose (Kirsch et al., Applied Physics Letters, 2008), whose shifts were 0.25 to 0.6 V in size (Sivasubramani et al., VLSI Symposium 2007).", "limits": "There is no silicon channel, gate metal or fixed charge, and the layer was put at the interface by hand. The potentials have no explicit long-range electrostatics. PET-MAD's energies favour large dipoles more than r²SCAN's do, so it probably exaggerates differences between layers. The slab's free faces can set its gap. The melt's height is fixed by an assumed volume for each oxide, which the added thickness mostly repeats.", "note": "This is one small glass. Its step scatters from glass to glass by 0.6 to 1.2 V, depending on the layer, so only the mean of many is a prediction. A state's shares are as the DFT code divides it among the atoms, and another division would give other shares.", "zero_of_the_shifts": "The blank only adds HfO₂ to HfO₂, which should shift nothing, yet its vacuum step lies 0.21 ± 0.05 V from that of the stack with no layer, for an unknown cause. So the zero of these shifts is unsure by about that much, and those from the blank were mostly more negative than the measured ones.", "threshold_shift_of_all_cells_V": {"mean": -0.44, "standard_error": 0.072, "cells": 128, "mean_from_the_stack_with_no_layer": -0.226}, "r2SCAN": {"vacuum_step_hafnia_less_silica_eV": -0.837, "slab_gap_eV": 4.443, "highest_filled_state_shares": {"O": 0.94, "Si": 0.01, "Hf": 0.05, "Ge": 0.0, "Sr": 0.01}, "lowest_empty_state_shares": {"O": 0.39, "Si": 0.0, "Hf": 0.6, "Ge": 0.0, "Sr": 0.0}, "threshold_shift_V": -0.592, "largest_force_left_eV_per_angstrom": 0.071, "dopants": {"Ge": {"effective_coordination_number": 4.04, "oxygen_bond_angstrom": 1.77, "share_of_its_oxygens_on_Si": 0.43, "share_of_its_oxygens_on_Hf": 0.43}, "Sr": {"effective_coordination_number": 4.45, "oxygen_bond_angstrom": 2.417, "share_of_its_oxygens_on_Si": 0.4, "share_of_its_oxygens_on_Hf": 0.9}}, "Si_O_Si_bridges": 42, "oxygens_on_one_Si": 12, "O_O_bonds": 0}, "structure_from_the_learned_potentials": {"cell_angstrom": [10.5, 10.5, 28.0], "elements": "O O O O O Si Si O O O O O O O Si O O Si O O O Si Si Si Si O O Si O O O Si O Si O O O O O O O Si O O O Si O Si O O Si Si O O Si O Si O O Si Si O O O Si O Si O O Si O Si O O O O Hf Hf O Hf Hf O O O O O O O O Hf O O Hf Hf O Hf O Hf Hf O O O Hf O Hf Hf O Hf O Hf O O O O Hf O Hf Hf O Hf O Hf O Hf O O O O O O O O O O O O O O O Hf Hf Hf O O Ge O Sr O Ge O O O O Sr", "tags": "0001000011000001111000010111010011111001001001101011111011010011100111102112122122111112222121222111112112221121221212221112111222121122212121121111111111", "positions_angstrom": [[8.595, 2.858, 5.303], [7.49, 2.323, 7.613], [4.572, 2.184, 7.897], [8.471, 8.625, 16.44], [8.938, 7.068, 8.554], [7.246, 3.088, 6.204], [4.482, 1.883, 6.308], [7.182, 4.684, 6.486], [5.365, 5.177, 11.564], [3.394, 0.739, 9.778], [0.291, 10.341, 7.967], [3.583, 8.041, 5.851], [9.866, 8.601, 6.261], [5.073, 6.066, 6.415], [10.054, 2.414, 5.905], [10.06, 4.65, 11.474], [5.164, 4.366, 16.958], [4.778, 1.543, 9.405], [3.471, 4.689, 9.828], [5.875, 2.416, 5.624], [7.478, 7.368, 6.453], [3.532, 6.531, 6.455], [8.811, 2.454, 8.535], [6.481, 8.936, 13.536], [6.568, 6.095, 6.99], [8.528, 3.637, 9.635], [1.872, 9.032, 10.323], [4.066, 3.136, 13.668], [2.935, 6.519, 7.976], [8.093, 9.086, 13.911], [10.207, 0.818, 5.567], [3.209, 9.513, 6.439], [1.463, 5.622, 12.798], [0.507, 8.873, 11.155], [0.508, 9.864, 12.422], [3.202, 2.634, 14.944], [9.036, 1.155, 9.472], [2.65, 5.409, 5.641], [6.499, 6.269, 8.611], [5.123, 2.755, 10.415], [4.184, 0.282, 6.063], [2.167, 3.931, 6.182], [1.206, 5.807, 9.9], [8.343, 9.506, 8.08], [10.048, 2.59, 7.515], [7.61, 6.964, 9.555], [3.39, 3.515, 12.23], [9.527, 10.202, 8.977], [7.993, 6.028, 10.791], [0.786, 3.398, 5.479], [9.216, 8.533, 14.98], [1.235, 9.568, 13.839], [9.766, 9.336, 10.268], [4.453, 8.902, 10.345], [0.632, 5.838, 11.417], [2.064, 4.099, 7.817], [3.188, 9.625, 9.62], [6.096, 7.437, 13.181], [1.741, 9.798, 5.843], [8.525, 4.504, 11.017], [8.673, 8.107, 7.285], [3.147, 9.31, 8.041], [0.113, 7.369, 11.566], [5.968, 0.406, 9.698], [5.95, 9.487, 10.552], [3.262, 2.797, 5.778], [2.335, 5.307, 8.887], [7.015, 8.366, 10.092], [2.384, 0.106, 14.131], [4.348, 4.094, 11.024], [6.317, 9.843, 12.119], [0.245, 10.005, 6.377], [4.08, 2.696, 22.63], [2.786, 0.595, 16.722], [5.254, 2.63, 19.016], [1.639, 2.695, 22.691], [6.5, 2.663, 16.767], [2.788, 4.445, 22.265], [9.288, 7.944, 20.677], [1.502, 9.628, 17.414], [0.2, 6.194, 21.167], [9.329, 9.7, 22.627], [5.159, 6.158, 18.986], [2.688, 5.967, 18.211], [2.747, 9.791, 18.955], [5.28, 9.748, 18.872], [4.865, 1.704, 13.444], [9.328, 2.699, 22.629], [6.887, 2.697, 22.684], [2.787, 0.944, 22.264], [6.568, 0.947, 20.866], [8.068, 6.39, 18.3], [8.034, 4.446, 22.258], [6.524, 5.931, 17.062], [1.639, 9.693, 22.69], [0.202, 2.696, 21.161], [9.291, 0.953, 20.673], [4.058, 0.647, 15.015], [9.332, 0.812, 18.537], [7.991, 9.527, 18.762], [5.003, 4.371, 14.089], [7.052, 5.853, 15.217], [2.787, 7.943, 22.267], [5.659, 9.758, 14.697], [3.987, 4.339, 18.586], [5.45, 6.197, 21.157], [6.564, 4.447, 20.867], [8.035, 7.946, 22.259], [7.715, 1.126, 17.419], [6.413, 5.451, 13.306], [4.04, 0.947, 20.679], [2.762, 2.77, 18.344], [6.888, 6.197, 22.682], [4.081, 9.699, 22.636], [9.291, 7.947, 18.506], [4.039, 7.951, 20.68], [4.082, 7.978, 18.439], [8.037, 0.947, 22.256], [1.316, 0.946, 20.875], [0.203, 9.694, 21.16], [10.482, 6.26, 19.127], [9.324, 4.594, 18.571], [0.141, 0.69, 17.095], [5.45, 2.696, 21.158], [7.715, 4.061, 17.545], [10.057, 2.702, 18.973], [0.194, 4.755, 17.123], [1.314, 4.447, 20.879], [1.641, 6.194, 22.697], [4.083, 6.197, 22.633], [0.048, 9.614, 19.041], [6.888, 9.697, 22.685], [5.751, 7.89, 17.136], [0.031, 9.554, 14.956], [9.285, 4.452, 20.674], [4.037, 4.45, 20.677], [9.329, 6.196, 22.638], [1.831, 5.86, 15.526], [1.316, 7.941, 20.878], [3.864, 1.02, 18.496], [5.449, 9.697, 21.161], [6.659, 9.747, 17.29], [7.051, 2.511, 15.011], [6.566, 7.948, 20.868], [1.093, 6.648, 14.179], [1.941, 8.116, 13.789], [7.189, 1.673, 12.878], [0.414, 7.756, 17.165], [1.265, 6.18, 17.2], [9.877, 7.093, 14.496], [5.239, 0.902, 16.819], [2.951, 8.294, 16.884], [7.696, 4.005, 12.308], [1.29, 2.66, 16.406]]}, "structure_after_r2SCAN": {"cell_angstrom": [10.5, 10.5, 28.0], "elements": "O O O O O Si Si O O O O O O O Si O O Si O O O Si Si Si Si O O Si O O O Si O Si O O O O O O O Si O O O Si O Si O O Si Si O O Si O Si O O Si Si O O O Si O Si O O Si O Si O O O O Hf Hf O Hf Hf O O O O O O O O Hf O O Hf Hf O Hf O Hf Hf O O O Hf O Hf Hf O Hf O Hf O O O O Hf O Hf Hf O Hf O Hf O Hf O O O O O O O O O O O O O O O Hf Hf Hf O O Ge O Sr O Ge O O O O Sr", "tags": "0001000011000001111000010111010011111001001001101011111011010011100111102112122122111112222121222111112112221121221212221112111222121122212121121111111111", "positions_angstrom": [[8.595, 2.858, 5.303], [7.49, 2.323, 7.613], [4.572, 2.184, 7.897], [8.817, 8.398, 16.32], [8.938, 7.068, 8.554], [7.246, 3.088, 6.204], [4.482, 1.883, 6.308], [7.182, 4.684, 6.486], [5.4, 5.162, 11.546], [3.415, 0.723, 9.785], [0.291, 10.341, 7.967], [3.583, 8.041, 5.851], [9.866, 8.601, 6.261], [5.073, 6.066, 6.415], [10.054, 2.414, 5.905], [10.102, 4.667, 11.464], [5.614, 4.163, 16.843], [4.79, 1.537, 9.402], [3.383, 4.69, 9.929], [5.875, 2.416, 5.624], [7.478, 7.368, 6.453], [3.532, 6.531, 6.455], [8.811, 2.454, 8.535], [6.748, 8.8, 13.473], [6.568, 6.095, 6.99], [8.584, 3.674, 9.581], [1.907, 8.939, 10.233], [4.333, 2.975, 13.645], [2.935, 6.519, 7.976], [8.38, 8.831, 13.767], [10.207, 0.818, 5.567], [3.209, 9.513, 6.439], [1.655, 5.551, 12.608], [0.577, 8.862, 11.123], [0.767, 9.87, 12.362], [3.534, 2.439, 14.945], [9.018, 1.154, 9.471], [2.65, 5.409, 5.641], [6.499, 6.269, 8.611], [5.139, 2.784, 10.349], [4.184, 0.282, 6.063], [2.167, 3.931, 6.182], [1.132, 5.834, 9.79], [8.343, 9.506, 8.08], [10.048, 2.59, 7.515], [7.617, 6.951, 9.552], [3.537, 3.393, 12.285], [9.527, 10.202, 8.977], [8.015, 6.02, 10.791], [0.786, 3.398, 5.479], [9.514, 8.312, 14.849], [1.513, 9.444, 13.742], [9.807, 9.388, 10.3], [4.491, 8.912, 10.376], [0.682, 5.846, 11.348], [2.064, 4.099, 7.817], [3.226, 9.607, 9.618], [6.234, 7.349, 13.119], [1.741, 9.798, 5.843], [8.586, 4.503, 10.975], [8.673, 8.107, 7.285], [3.147, 9.31, 8.041], [0.16, 7.37, 11.56], [5.99, 0.409, 9.721], [5.998, 9.478, 10.558], [3.262, 2.797, 5.778], [2.335, 5.307, 8.887], [7.042, 8.363, 10.05], [2.695, -0.078, 14.116], [4.368, 4.077, 11.042], [6.494, 9.765, 12.103], [0.245, 10.005, 6.377], [4.565, 2.483, 22.501], [3.186, 0.425, 16.679], [5.718, 2.434, 18.892], [2.123, 2.482, 22.562], [6.938, 2.468, 16.665], [3.272, 4.232, 22.136], [9.773, 7.731, 20.548], [1.954, 9.422, 17.339], [0.684, 5.981, 21.038], [9.813, 9.487, 22.498], [5.622, 5.94, 18.86], [3.142, 5.767, 18.045], [3.206, 9.565, 18.87], [5.739, 9.562, 18.758], [5.152, 1.565, 13.372], [9.813, 2.486, 22.5], [7.371, 2.484, 22.555], [3.272, 0.731, 22.135], [7.052, 0.734, 20.737], [8.53, 6.18, 18.191], [8.518, 4.233, 22.129], [6.961, 5.734, 16.96], [2.123, 9.48, 22.56], [0.686, 2.483, 21.032], [9.775, 0.74, 20.544], [4.393, 0.479, 14.969], [9.759, 0.591, 18.414], [8.444, 9.325, 18.636], [5.275, 4.199, 14.067], [7.373, 5.726, 15.079], [3.272, 7.73, 22.138], [6.035, 9.621, 14.691], [4.434, 4.141, 18.465], [5.934, 5.984, 21.028], [7.048, 4.234, 20.738], [8.519, 7.733, 22.13], [8.132, 0.926, 17.319], [6.567, 5.37, 13.235], [4.525, 0.734, 20.55], [3.209, 2.574, 18.27], [7.372, 5.984, 22.553], [4.565, 9.486, 22.507], [9.734, 7.745, 18.385], [4.524, 7.738, 20.551], [4.534, 7.776, 18.314], [8.522, 0.734, 22.127], [1.8, 0.733, 20.746], [0.688, 9.481, 21.031], [10.967, 6.049, 18.981], [9.773, 4.39, 18.44], [0.528, 0.419, 16.954], [5.934, 2.483, 21.029], [8.169, 3.879, 17.396], [10.513, 2.49, 18.804], [0.616, 4.572, 16.965], [1.798, 4.234, 20.75], [2.125, 5.981, 22.568], [4.568, 5.984, 22.504], [0.506, 9.402, 18.929], [7.373, 9.484, 22.556], [6.185, 7.694, 17.048], [0.29, 9.361, 14.818], [9.77, 4.239, 20.545], [4.521, 4.238, 20.548], [9.813, 5.983, 22.509], [2.24, 5.752, 15.366], [1.8, 7.728, 20.749], [4.315, 0.829, 18.41], [5.934, 9.484, 21.032], [7.083, 9.56, 17.173], [7.505, 2.303, 14.913], [7.05, 7.735, 20.739], [1.409, 6.509, 14.062], [2.193, 7.988, 13.592], [7.477, 1.558, 12.778], [0.845, 7.572, 17.029], [1.689, 5.989, 17.067], [10.19, 6.874, 14.418], [5.639, 0.743, 16.716], [3.412, 8.128, 16.761], [7.766, 3.919, 12.224], [1.632, 2.433, 16.376]]}, "run_times": ["melt and quench of 2 cells with the learned potential PET-MAD, 64 runs (154 atoms): 1,842 to 5,367 s each on 4 vCPUs (AMD EPYC, Intel Xeon).", "r²SCAN relaxation, 128 runs (154 atoms): 109 to 813 s each on 16 vCPUs (AMD EPYC, Intel Xeon).", "HSE06 single point, 4 runs (154 atoms): 447 to 645 s each on 16 vCPUs (AMD EPYC)."]}